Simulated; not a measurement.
{"formula": "KAs4O6Cl", "space_group": "P6/mmm", "property": "Bader charges", "method": {"name": "r²SCAN+rVV10, with Bader's analysis of the density", "program": "our DFT code", "known_error": "In our tests on over 100 crystals, our DFT code's and VASP's mean charges of an element differed by 0.01 e in the median, and by about 0.3 e at most, in perchlorates, where our DFT code's match a calculation with all the electrons."}, "notes": ["A Bader charge is not an oxidation state: in a salt it's usually smaller, and in an alloy it also counts how the atoms share the space.", "Our own script averages the atoms' charges, and gives any maximum of the density on a bond between two like atoms of a non-metal or metalloid to those atoms.", "The remaining notes are on the crystal's structure and ground state.", "The gap in r²SCAN+rVV10 is typically 20 to 30% too narrow, by our tests."], "values": {"mean_charges_e": {"K": 0.91, "As": 1.77, "O": -1.2, "Cl": -0.76}, "mean_basin_volumes_Å3": {"K": 20.5, "As": 15.7, "O": 15.3, "Cl": 32.4}}, "structure": {"cell": {"a": 5.237, "c": 8.738}, "sites": [["K", "1a", 0, 0, 0], ["As", "4h", "1/3", "2/3", 0.2933], ["O", "6i", 0.5, 0, 0.1814], ["Cl", "1b", 0, 0, 0.5]], "relaxed_in": "r²SCAN+rVV10", "starting_structure": "a measured one from the Crystallography Open Database"}, "ground_state": {"method": "r²SCAN+rVV10", "program": "our DFT code", "energy_above_hull_meV_per_atom": 0, "magnetic_order": "none"}, "run_times": {"this_property": ["Our DFT code, r²SCAN+rVV10 single point with Bader charges (12 atoms, 245 k-points): 18 s on 4 vCPUs (AMD EPYC)."]}}